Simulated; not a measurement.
{"formula": "ZrFe4Ni", "space_group": "F-43m", "property": "Bader charges", "method": {"name": "r²SCAN, with Bader's analysis of the density", "program": "our DFT code", "known_error": "In our tests on over 100 crystals, our DFT code's and VASP's mean charges of an element differed by 0.01 e in the median, and by about 0.3 e at most, in perchlorates, where our DFT code's match a calculation with all the electrons."}, "notes": ["A Bader charge is not an oxidation state: in a salt it's usually smaller, and in an alloy it also counts how the atoms share the space.", "Our own script averages the atoms' charges, and gives any maximum of the density on a bond between two like atoms of a non-metal or metalloid to those atoms.", "Electrons between the atoms, as in an electride, count as an atom's unless the density has a maximum there.", "The remaining notes are on the crystal's structure and ground state.", "r²SCAN puts the magnetic metals Cr, Fe and Co too low in energy beside many of their compounds, so one that has been made can seem unstable, most of all where that element is among its competing phases.", "r²SCAN can give a metal moments that are too large, or that the real one lacks, and can choose the wrong order."], "values": {"mean_charges_e": {"Zr": 1.54, "Fe": -0.3, "Ni": -0.36}, "mean_basin_volumes_Å3": {"Zr": 13.3, "Fe": 13.0, "Ni": 14.5}}, "structure": {"cell": {"a": 6.834}, "sites": [["Zr", "4a", 0, 0, 0], ["Fe", "16e", 0.6247, 0.6247, 0.6247], ["Ni", "4c", 0.25, 0.25, 0.25]], "relaxed_in": "r²SCAN", "starting_structure": "a calculated one from the Alexandria database"}, "ground_state": {"method": "r²SCAN", "program": "our DFT code", "energy_above_hull_meV_per_atom": 142, "magnetic_order": "ferrimagnetic"}, "run_times": {"this_property": ["Our DFT code, r²SCAN single point with Bader charges (6 atoms, 10×10×10 k-mesh, spin-polarised): 60 s on 4 vCPUs (Intel Xeon)."]}}